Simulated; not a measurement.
{"material": "amorphous SiO₂/largely crystalline HfO₂ with an oxide layer of 50% Ca and 50% Sm", "family": "dipole layers between amorphous silica and largely crystalline hafnia", "design": {"dopant": "Sm", "codopant": "Ca", "share": 50}, "added_cations_1e14_per_cm2": {"Ca": 3.63, "Sm": 3.63}, "method": "Learned potentials made this structure. NEP89 quenched the two films, and PET-MAD relaxed them, and then, with every mass set to 25 u, melted the middle of the stack at 5000 K, held it at 3200 K for 4.5 ps, cooled it to 1400 K in 9 ps and then to 100 K, and relaxed it. r²SCAN in our DFT code at 500 eV (PAW, Γ point, dipole correction) then relaxed it for up to 12 steps, towards 0.12 eV/Å. Atoms tagged 0 stayed where the potentials put them, and those tagged 2 moved as one body. The undoped stacks' and crystalline oxides' values were calculated beforehand in our DFT code, with the same PAW files. A threshold shift is the vacuum step of a blank, which is the same stack with a layer of HfO₂, less this stack's. The learned potential is poor for open 4f shells, so it melted Y in place of Sm, and only the DFT relaxation tells the two apart. There Sm is trivalent, with its 4f electrons held in the core, so their levels are left out of the gap.", "check_against_measurements": "This method missed its check: for six elements, differences between mean shifts were 0.32 V off, where 0.25 was allowed and predicting no change gives 0.44. That supports a large change's direction, and not its size. The other quantities are unchecked. No measured shift was compared for Ca. No measured shift was compared for Sm.", "limits": "There is no silicon channel, gate metal or fixed charge, and the layer was put at the interface by hand. The potentials have no explicit long-range electrostatics. PET-MAD's energies favour large dipoles more than r²SCAN's do, so it probably exaggerates differences between layers. The slab's free faces can set its gap. The melt's height is fixed by an assumed volume for each oxide, which the added thickness mostly repeats.", "note": "This is one small glass. Its step scatters from glass to glass by 0.6 to 1.2 V, depending on the layer, so only the mean of many is a prediction. A state's shares are as our DFT code divides it among the atoms, and another division would give other shares.", "caution": "Some of these results are doubtful; see the notes after them.", "zero_of_the_shifts": "The blank only adds HfO₂ to HfO₂, which should shift nothing, yet its vacuum step lies 0.26 ± 0.05 V from that of the stack with no layer, for an unknown cause. So the zero of these shifts is unsure by about that much, and those from the blank were mostly more negative than the measured ones.", "threshold_shift_of_all_cells_V": {"mean": -0.645, "standard_error": 0.078, "cells": 128, "mean_from_the_stack_with_no_layer": -0.38}, "r2SCAN": {"vacuum_step_hafnia_less_silica_eV": -1.597, "slab_gap_eV": 4.095, "highest_filled_state_shares": {"O": 0.95, "Si": 0.01, "Hf": 0.01, "Sm": 0.02, "Ca": 0.01}, "lowest_empty_state_shares": {"O": 0.4, "Si": 0.0, "Hf": 0.6, "Sm": 0.0, "Ca": 0.0}, "threshold_shift_V": 0.048, "largest_force_left_eV_per_angstrom": 0.109, "dopants": {"Ca": {"effective_coordination_number": 4.68, "oxygen_bond_angstrom": 2.34, "share_of_its_oxygens_on_Si": 0.62, "share_of_its_oxygens_on_Hf": 0.44}, "Sm": {"effective_coordination_number": 5.26, "oxygen_bond_angstrom": 2.327, "share_of_its_oxygens_on_Si": 0.18, "share_of_its_oxygens_on_Hf": 0.76}}, "Si_O_Si_bridges": 43, "oxygens_on_one_Si": 11, "O_O_bonds": 0}, "structure_from_the_learned_potentials": {"cell_angstrom": [10.5, 10.5, 29.0], "elements": "O O Si O O O O O O O Si O O O Si Si O O Si Si O O Si Si O O Si O Si Si O Si Si Si Si Si O Si Si O Si O Si O O O O O Si O O O O O O Si O O O O O O O Si O O Si O O O O O Hf O O Hf O O O O O Hf Hf Hf O Hf O O O O Hf O O O Hf O O Hf Hf O O O O O O O Hf O O O Hf Hf Hf O O O O O O O O Hf O O O Hf Hf Hf O Hf O Hf O O Hf O O O O Hf Hf Hf O O O O Sm O O Ca O O Ca Sm O O O Sm Ca O Sm Ca", "tags": "010111010010110100001001011111000111000000000101000011110111110111111000211212212211112222212211112211211212211121122121221121121222211211221221111111111111111111", "positions_angstrom": [[8.918, 8.432, 8.326], [0.981, 1.564, 13.644], [9.775, 1.052, 7.092], [7.247, 10.261, 10.792], [9.668, 8.384, 11.043], [4.936, 0.895, 10.903], [4.837, 8.443, 7.924], [9.68, 7.327, 13.722], [6.283, 1.078, 8.539], [0.777, 1.049, 6.504], [6.738, 8.782, 11.386], [5.702, 6.305, 5.495], [10.488, 0.937, 11.296], [4.668, 6.51, 9.85], [7.134, 6.383, 6.367], [10.245, 0.802, 12.926], [3.78, 4.45, 5.24], [2.109, 9.531, 5.38], [1.842, 8.138, 6.221], [5.511, 2.351, 7.894], [1.326, 6.751, 16.366], [2.535, 3.349, 7.194], [4.111, 5.93, 5.891], [6.757, 3.774, 11.539], [6.579, 3.515, 7.671], [1.327, 7.636, 12.378], [0.184, 1.781, 9.924], [5.302, 4.421, 11.14], [10.303, 8.226, 12.528], [8.872, 7.702, 9.77], [4.159, 5.885, 7.515], [8.142, 3.76, 7.393], [2.794, 3.078, 8.763], [9.414, 4.75, 10.213], [3.975, 5.232, 10.588], [1.512, 6.022, 12.286], [8.94, 2.442, 6.792], [2.239, 0.499, 6.078], [9.228, 8.556, 6.735], [8.087, 7.658, 5.966], [5.133, 6.892, 8.358], [8.111, 5.044, 6.368], [3.501, 2.99, 5.929], [4.367, 2.756, 8.962], [4.866, 2.257, 6.419], [10.219, 3.262, 10.466], [2.849, 6.98, 5.572], [6.826, 3.596, 13.134], [3.508, 9.333, 8.253], [3.264, 0.193, 7.359], [6.653, 6.576, 7.91], [2.259, 8.384, 7.79], [7.325, 7.701, 10.312], [3.022, 10.31, 12.316], [9.491, 6.247, 9.548], [4.037, 10.044, 11.162], [0.204, 7.961, 6.278], [2.844, 4.437, 9.697], [7.028, 2.425, 10.69], [3.041, 5.768, 11.798], [5.119, 8.847, 11.393], [8.9, 1.619, 13.419], [8.663, 4.085, 8.904], [6.392, 1.016, 10.208], [3.287, 9.696, 9.774], [8.114, 4.761, 11.327], [6.751, 5.924, 16.604], [1.725, 2.041, 9.407], [0.256, 5.352, 11.47], [9.102, 10.183, 6.483], [2.8, 1.732, 5.147], [9.939, 0.973, 8.712], [10.298, 8.054, 23.426], [5.414, 2.856, 18.755], [10.194, 0.151, 17.965], [6.798, 2.806, 23.429], [2.999, 7.769, 18.596], [1.551, 4.099, 23.801], [3.298, 1.331, 22.039], [1.356, 3.536, 16.186], [10.296, 9.305, 21.843], [3.298, 2.805, 23.427], [6.764, 9.605, 19.751], [1.579, 6.285, 18.38], [8.55, 5.373, 20.168], [7.867, 2.979, 14.822], [8.548, 1.66, 23.853], [3.298, 6.582, 22.041], [6.799, 6.581, 22.041], [8.546, 9.349, 23.801], [8.548, 5.468, 22.328], [3.279, 5.167, 18.255], [10.299, 6.583, 22.037], [1.547, 1.658, 23.851], [4.973, 1.278, 17.373], [8.472, 9.89, 15.823], [1.374, 5.246, 20.17], [10.18, 9.538, 19.632], [3.298, 8.055, 23.428], [5.048, 1.659, 23.852], [3.587, 1.743, 16.061], [9.335, 4.451, 14.465], [10.297, 1.332, 22.04], [5.122, 5.174, 20.222], [10.258, 5.159, 18.006], [5.049, 6.909, 23.853], [6.832, 3.899, 19.687], [6.797, 9.304, 21.844], [10.297, 4.056, 21.846], [5.355, 6.802, 16.739], [10.226, 3.863, 19.69], [8.817, 6.589, 18.543], [6.799, 8.054, 23.428], [9.178, 2.406, 16.271], [4.352, 9.819, 17.638], [5.044, 4.099, 23.801], [8.544, 4.101, 23.803], [5.066, 0.19, 20.284], [6.798, 1.332, 22.041], [6.771, 0.346, 18.182], [8.55, 6.908, 23.853], [5.048, 0.218, 22.328], [0.1, 7.678, 18.853], [1.551, 10.171, 20.113], [3.298, 4.055, 21.843], [3.482, 9.754, 19.492], [8.419, 0.811, 17.105], [1.547, 0.219, 22.326], [8.561, 0.082, 20.28], [5.048, 5.469, 22.328], [5.047, 9.349, 23.801], [8.546, 0.22, 22.328], [6.798, 4.054, 21.845], [8.228, 8.332, 19.201], [4.768, 6.501, 18.739], [1.546, 9.349, 23.799], [1.161, 2.736, 19.078], [3.262, 1.282, 18.686], [3.298, 9.303, 21.844], [10.298, 2.805, 23.429], [0.499, 5.044, 15.503], [1.547, 5.469, 22.328], [1.547, 6.908, 23.853], [8.141, 6.802, 16.618], [8.487, 2.89, 19.295], [6.647, 1.615, 15.859], [3.268, 3.395, 19.63], [7.206, 8.4, 12.872], [6.801, 5.454, 18.238], [6.719, 9.967, 14.442], [1.425, 5.234, 13.734], [5.312, 8.168, 19.652], [7.892, 6.101, 13.434], [3.461, 8.473, 16.189], [4.532, 9.602, 14.822], [10.306, 9.709, 13.262], [1.809, 9.913, 15.859], [2.916, 0.551, 14.279], [10.32, 8.722, 15.554], [6.829, 4.769, 15.529], [1.507, 1.583, 17.148], [0.078, 3.503, 12.778]]}, "structure_after_r2SCAN": {"cell_angstrom": [10.5, 10.5, 29.0], "elements": "O O Si O O O O O O O Si O O O Si Si O O Si Si O O Si Si O O Si O Si Si O Si Si Si Si Si O Si Si O Si O Si O O O O O Si O O O O O O Si O O O O O O O Si O O Si O O O O O Hf O O Hf O O O O O Hf Hf Hf O Hf O O O O Hf O O O Hf O O Hf Hf O O O O O O O Hf O O O Hf Hf Hf O O O O O O O O Hf O O O Hf Hf Hf O Hf O Hf O O Hf O O O O Hf Hf Hf O O O O Sm O O Ca O O Ca Sm O O O Sm Ca O Sm Ca", "tags": "010111010010110100001001011111000111000000000101000011110111110111111000211212212211112222212211112211211212211121122121221121121222211211221221111111111111111111", "positions_angstrom": [[8.918, 8.432, 8.326], [0.972, 1.69, 13.574], [9.775, 1.052, 7.092], [7.272, 10.257, 10.759], [9.701, 8.387, 11.029], [4.966, 0.87, 10.951], [4.837, 8.443, 7.924], [9.814, 7.384, 13.72], [6.283, 1.078, 8.539], [0.777, 1.049, 6.504], [6.776, 8.783, 11.356], [5.702, 6.305, 5.495], [10.508, 0.933, 11.257], [4.69, 6.516, 9.85], [7.134, 6.383, 6.367], [10.265, 0.861, 12.879], [3.78, 4.45, 5.24], [2.109, 9.531, 5.38], [1.842, 8.138, 6.221], [5.511, 2.351, 7.894], [1.301, 7.037, 16.246], [2.535, 3.349, 7.194], [4.111, 5.93, 5.891], [6.8, 3.771, 11.512], [6.579, 3.515, 7.671], [1.398, 7.678, 12.265], [0.199, 1.788, 9.902], [5.344, 4.412, 11.107], [10.394, 8.279, 12.495], [8.906, 7.698, 9.761], [4.159, 5.885, 7.515], [8.142, 3.76, 7.393], [2.794, 3.078, 8.763], [9.452, 4.759, 10.184], [4.015, 5.223, 10.563], [1.558, 6.06, 12.192], [8.94, 2.442, 6.792], [2.239, 0.499, 6.078], [9.228, 8.556, 6.735], [8.087, 7.658, 5.966], [5.133, 6.892, 8.358], [8.111, 5.044, 6.368], [3.501, 2.99, 5.929], [4.367, 2.756, 8.962], [4.866, 2.257, 6.419], [10.256, 3.274, 10.434], [2.849, 6.98, 5.572], [6.819, 3.543, 13.099], [3.508, 9.333, 8.253], [3.264, 0.193, 7.359], [6.653, 6.576, 7.91], [2.259, 8.384, 7.79], [7.367, 7.67, 10.324], [3.014, 10.208, 12.298], [9.517, 6.249, 9.503], [4.061, 10.0, 11.161], [0.204, 7.961, 6.278], [2.859, 4.44, 9.692], [7.056, 2.415, 10.671], [3.103, 5.771, 11.78], [5.159, 8.812, 11.359], [8.89, 1.62, 13.371], [8.663, 4.085, 8.904], [6.403, 1.014, 10.199], [3.311, 9.702, 9.768], [8.166, 4.751, 11.328], [6.797, 6.092, 16.482], [1.742, 2.031, 9.397], [0.308, 5.385, 11.382], [9.102, 10.183, 6.483], [2.8, 1.732, 5.147], [9.939, 0.973, 8.712], [10.296, 8.255, 23.295], [5.46, 3.042, 18.626], [10.229, 0.21, 17.776], [6.796, 3.007, 23.298], [3.018, 7.98, 18.482], [1.549, 4.301, 23.669], [3.296, 1.532, 21.908], [1.338, 3.898, 16.089], [10.294, 9.507, 21.712], [3.296, 3.006, 23.296], [6.765, 9.791, 19.622], [1.607, 6.515, 18.231], [8.547, 5.598, 20.045], [7.909, 3.132, 14.786], [8.546, 1.862, 23.722], [3.296, 6.783, 21.91], [6.797, 6.782, 21.909], [8.544, 9.55, 23.67], [8.546, 5.67, 22.197], [3.304, 5.41, 18.06], [10.297, 6.785, 21.906], [1.545, 1.86, 23.72], [5.005, 1.464, 17.263], [8.502, 10.019, 15.692], [1.408, 5.431, 20.025], [10.184, 9.717, 19.512], [3.296, 8.256, 23.297], [5.045, 1.86, 23.721], [3.662, 2.1, 16.001], [9.323, 4.601, 14.367], [10.295, 1.533, 21.909], [5.121, 5.392, 20.078], [10.268, 5.38, 17.882], [5.046, 7.11, 23.722], [6.841, 4.106, 19.562], [6.795, 9.506, 21.713], [10.295, 4.257, 21.715], [5.427, 6.998, 16.574], [10.23, 4.091, 19.557], [8.833, 6.794, 18.421], [6.797, 8.255, 23.296], [9.312, 2.47, 16.143], [4.378, 10.009, 17.515], [5.042, 4.301, 23.67], [8.542, 4.302, 23.672], [5.068, 0.382, 20.155], [6.796, 1.533, 21.91], [6.787, 0.514, 18.06], [8.548, 7.11, 23.722], [5.046, 0.42, 22.197], [0.114, 7.847, 18.799], [1.537, 10.375, 20.002], [3.296, 4.256, 21.712], [3.467, 9.971, 19.35], [8.444, 0.915, 16.983], [1.544, 0.42, 22.194], [8.571, 0.279, 20.147], [5.046, 5.67, 22.197], [5.045, 9.55, 23.67], [8.544, 0.421, 22.197], [6.795, 4.255, 21.714], [8.241, 8.562, 18.999], [4.791, 6.711, 18.578], [1.544, 9.551, 23.668], [1.099, 2.903, 18.948], [3.257, 1.434, 18.554], [3.296, 9.505, 21.712], [10.296, 3.006, 23.298], [0.447, 5.357, 15.376], [1.545, 5.671, 22.197], [1.544, 7.11, 23.722], [8.21, 6.924, 16.466], [8.494, 3.125, 19.16], [6.723, 1.807, 15.807], [3.261, 3.601, 19.478], [7.267, 8.461, 12.847], [6.821, 5.649, 18.108], [6.934, 10.29, 14.178], [1.441, 5.315, 13.647], [5.342, 8.347, 19.515], [7.943, 6.261, 13.377], [3.612, 8.698, 15.926], [4.775, 10.01, 14.697], [10.37, 9.767, 13.214], [1.94, 10.196, 15.612], [3.116, 0.954, 14.09], [10.446, 8.968, 15.519], [6.858, 4.901, 15.44], [1.434, 1.823, 16.917], [0.065, 3.596, 12.752]]}, "notes_on_the_results": {"known_limit": "Where our DFT code holds a lanthanide's 4f shell in the core, it uses pslibrary's PAW files with an added f projector. That projector was set by agreement with VASP, so a repeat in VASP isn't wholly independent. "}, "run_times": ["melt and quench of 2 cells with the learned potential PET-MAD, 64 runs (162 atoms): 2,143 to 5,808 s each on 4 vCPUs (AMD EPYC, Intel Xeon).", "r²SCAN relaxation in our DFT code, 128 runs (162 atoms): 126 to 911 s each on 16 vCPUs (AMD EPYC, Intel Xeon).", "HSE06 single point in our DFT code, 4 runs (162 atoms): 661 to 1,191 s each on 16 vCPUs (AMD EPYC, Intel Xeon)."]}